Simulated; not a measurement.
{"formula": "Nb2O5", "space_group": "C2/c", "property": "a dopant's or impurity's charge states, levels and formation energy", "of": {"defect": "interstitial Ni"}, "series": ["Guests between the atoms in Nb2O5 (C2/c)", "Ni between the atoms in different crystals"], "results": {"r²SCAN": {"method": {"name": "r²SCAN supercell at one k-point, searched from several starting structures in PBEsol, corrected for its size, and set against HSE06's band edges, with the energies of the states that are stable or nearly so from a larger supercell of 168 atoms", "program": "VASP 6.6.1 for the supercells and the alignment of the band edges, and our DFT code for the host's permittivities, gap in HSE06 and competing phases, with our own scripts for the search, the relaxations and the size correction", "known_error": "As it's run here, against 10 measured levels of interstitials (all in Si or Ge), this method was 0.08 eV off on average, or 7% of the gap (18% at worst), where guessing mid-gap is 27% off. Any that it didn't find in the gap (2) count as at its edge. That passed our mark. The tests of the method as it's run here weren't blind: the calculation, and our rules for which values count, were refined after results on those cases had been seen, though nothing was fitted to them. Formation energies were checked only for 8 interstitial 3d metals in Si, and were 0.43 eV (16%) from measured ones on average, and mostly too low.", "formation_energies": "They are VASP's, all lowered by 0.04 eV, which is our DFT code's difference from it on single points at a charge of +2, each with its own elements. That is because VASP's PAW files here are lighter. At a charge of 0 the shifted energy still lies about 0.11 eV below our DFT code's."}, "values": {"host_band_gap_in_HSE06_eV": 4.06, "stable_charges": [4, 3, 2, 1, 0], "further_charges_may_be_stable": true, "transition_levels": [{"charges": "+4/+3", "above_valence_band_eV": 1.37, "below_conduction_band_eV": 2.69}, {"charges": "+3/+2", "above_valence_band_eV": 1.52, "below_conduction_band_eV": 2.54}, {"charges": "+2/+1", "above_valence_band_eV": 3.58, "below_conduction_band_eV": 0.48}, {"charges": "+1/0", "above_valence_band_eV": 3.77, "below_conduction_band_eV": 0.29}], "formation_energy_with_fermi_level_at_valence_band_top_eV": {"+4": -8.72, "+3": -7.35, "+2": -5.83, "+1": -2.25, "0": 1.53}, "formation_energy_with_fermi_level_in_mid_gap_eV": -1.77, "growth_for_these_energies": {"favours_the_defect": "most", "chemical_potentials_from_elements_at_0_K_eV": {"Ni": 0.0}, "in_equilibrium_with": ["elemental Ni"]}, "unpaired_electrons": {"+4": 0, "+3": 1, "+2": 2, "+1": 1, "0": 0}, "capture_of_a_carrier": {"charge_before": 3, "captures": "electron", "zero_phonon_line_eV": 2.54, "relaxation_energy_eV": 0.94, "mean_phonon_energy_meV": 72, "huang_rhys_factor": 13.0, "classical_barrier_to_nonradiative_capture_eV": 0.69, "emission_peak_if_radiative_eV": 1.6, "emission_width_at_300_K_eV": 0.65}}, "bader_charges": {"method": "Bader's partition of r²SCAN's density in our DFT code, on VASP's structures and spins, in units of e. They are usually much smaller than formal charges.", "by_the_cell's_charge": {"+4": {"guest": 1.58, "nearest_neighbours": [{"element": "O", "count": 6, "mean_charge": -1.07, "in_the_perfect_crystal": -1.12}]}, "+3": {"guest": 1.46, "nearest_neighbours": [{"element": "O", "count": 6, "mean_charge": -1.13, "in_the_perfect_crystal": -1.12}]}, "+2": {"guest": 1.31, "nearest_neighbours": [{"element": "O", "count": 6, "mean_charge": -1.17, "in_the_perfect_crystal": -1.12}]}, "+1": {"guest": 1.05, "nearest_neighbours": [{"element": "O", "count": 5, "mean_charge": -1.16, "in_the_perfect_crystal": -1.1}]}, "0": {"guest": 0.64, "nearest_neighbours": [{"element": "O", "count": 3, "mean_charge": -1.15, "in_the_perfect_crystal": -1.09}]}}}, "second_code": {"method": "Our DFT code repeated the stable states in r²SCAN as single points on VASP's structures and spins, with its own PAW files and its own energies of the elements. It then searched each for a lower electronic state, with the spin free and the atoms held. The structures, the band edges, any change in a larger supercell and any hydrogen-like estimate are taken from the first calculation, so those aren't checked.", "levels_above_valence_band": {"(+4/+3)": {"VASP_eV": 1.37, "dft_eV": 1.32, "difference_as_percent_of_the_gap": -1.1}, "(+3/+2)": {"VASP_eV": 1.52, "dft_eV": 1.47, "difference_as_percent_of_the_gap": -1.3}, "(+2/+1)": {"VASP_eV": 3.58, "dft_eV": 3.65, "difference_as_percent_of_the_gap": 1.6}, "(+1/0)": {"VASP_eV": 3.77, "dft_eV": 3.82, "difference_as_percent_of_the_gap": 1.0}}, "formation_energy_from_the_elements_in_mid_gap": {"VASP_eV": -1.73, "dft_eV": -1.77, "difference_as_percent": -2.2}, "search_by_charge": {"+4": "It found no state more than 0.05 eV lower.", "+3": "It found no state more than 0.05 eV lower.", "+2": "It found no state more than 0.05 eV lower.", "+1": "It found no state more than 0.05 eV lower.", "0": "It found no state more than 0.05 eV lower."}}, "g0w0": {"method": "Our DFT code ran G₀W₀ from r²SCAN, without spin–orbit coupling, on the host's own cell, with a k-mesh of 3×3×3, and on the defect's closed shells, with the supercell's 70 sites and one k-point. A closed shell's quasiparticle gives the level with the atoms held, and our own code corrects that for the cell's size, taking its charge as a point. VASP's energy of the relaxation that follows is added where an electron leaves, and subtracted where one arrives. A level that takes several electrons at once is the mean of its steps. These levels weren't converged in the cell's size or checked against measurements, and a d or f level can depend strongly on the functional from which G₀W₀ starts.", "host's_gap_eV": 4.08, "levels": {"(+4/+3)": {"r²SCAN's_level_as_percent_of_HSE06's_gap": 34, "G₀W₀'s_level_above_its_valence_band_eV": 1.23, "as_percent_of_its_gap": 30, "steps": [{"from_charge": 4, "to_charge": 3, "G₀W₀'s_level_with_the_atoms_held_eV": 2.25, "r²SCAN's_relaxation_energy_eV": 0.84, "change_in_a_larger_supercell_eV": -0.17}]}, "(+1/0)": {"r²SCAN's_level_as_percent_of_HSE06's_gap": 93, "doubt": "Our DFT code warned of this quasiparticle, or it mixes several of r²SCAN's orbitals.", "G₀W₀'s_level_above_its_valence_band_eV": 3.83, "as_percent_of_its_gap": 94, "steps": [{"from_charge": 0, "to_charge": 1, "G₀W₀'s_level_with_the_atoms_held_eV": 2.51, "r²SCAN's_relaxation_energy_eV": 1.29, "change_in_a_larger_supercell_eV": 0.03}]}}}}, "HSE06": {"method": {"name": "HSE06 supercell at one k-point, with the atoms relaxed from where r²SCAN left them after a search in PBEsol, and also from where the other hybrid did, and corrected for its size, with r²SCAN's changes of energy in a larger supercell of 168 atoms", "program": "Our DFT code, after the semilocal runs in VASP 6.6.1, with our own scripts for the search, the relaxations and the size correction", "known_error": "As it's run here, against 9 measured levels of interstitials (all in Si or Ge), this method was 0.13 eV off on average, or 12% of the gap (28% at worst), where guessing mid-gap is 26% off. Any that it didn't find in the gap (2) count as at its edge. That missed our pass mark, since it lacked over a fifth of the levels. It gave no value for 1 more. The tests of the method as it's run here weren't blind: the calculation, and our rules for which values count, were refined after results on those cases had been seen, though nothing was fitted to them."}, "values": {"host_band_gap_eV": 4.08, "stable_charges": [4, 3, 2, 1, 0], "further_charges_may_be_stable": true, "transition_levels": [{"charges": "+4/+3", "above_valence_band_eV": 0.82, "below_conduction_band_eV": 3.27}, {"charges": "+3/+2", "above_valence_band_eV": 1.05, "below_conduction_band_eV": 3.04}, {"charges": "+2/+1", "above_valence_band_eV": 3.87, "below_conduction_band_eV": 0.21}, {"charges": "+1/0", "above_valence_band_eV": 4.05, "below_conduction_band_eV": 0.03}], "capture_of_a_carrier": {"charge_before": 3, "captures": "electron", "zero_phonon_line_eV": 3.04, "relaxation_energy_eV": 1.21, "mean_phonon_energy_meV": 77, "huang_rhys_factor": 15.8, "classical_barrier_to_nonradiative_capture_eV": 0.68, "emission_peak_if_radiative_eV": 1.82, "emission_width_at_300_K_eV": 0.76}}}, "DD-RSH-CAM": {"method": {"name": "DD-RSH-CAM supercell at one k-point, with the atoms relaxed from where r²SCAN left them after a search in PBEsol, and also from where the other hybrid did, and corrected for its size, with r²SCAN's changes of energy in a larger supercell of 168 atoms", "program": "Our DFT code, after the semilocal runs in VASP 6.6.1, with our own scripts for the search, the relaxations and the size correction", "known_error": "As it's run here, against 9 measured levels of interstitials (all in Si or Ge), this method was 0.23 eV off on average, or 20% of the gap (54% at worst), and mostly too high, where guessing mid-gap is 26% off. Any that it didn't find in the gap (2) count as at its edge. That missed our pass mark, since it lacked over a fifth of the levels. It gave no value for 1 more. The tests of the method as it's run here weren't blind: the calculation, and our rules for which values count, were refined after results on those cases had been seen, though nothing was fitted to them."}, "values": {"host_band_gap_eV": 4.82, "stable_charges": [4, 3, 2, 1, 0], "further_charges_may_be_stable": true, "transition_levels": [{"charges": "+4/+3", "above_valence_band_eV": 0.7, "below_conduction_band_eV": 4.11}, {"charges": "+3/+2", "above_valence_band_eV": 1.05, "below_conduction_band_eV": 3.77}, {"charges": "+2/+1", "above_valence_band_eV": 4.33, "below_conduction_band_eV": 0.48}, {"charges": "+1/0", "above_valence_band_eV": 4.51, "below_conduction_band_eV": 0.3}], "capture_of_a_carrier": {"charge_before": 3, "captures": "electron", "zero_phonon_line_eV": 3.77, "relaxation_energy_eV": 0.94, "mean_phonon_energy_meV": 80, "huang_rhys_factor": 11.8, "classical_barrier_to_nonradiative_capture_eV": 2.12, "emission_peak_if_radiative_eV": 2.83, "emission_width_at_300_K_eV": 0.68}}}}, "agreement": "The functionals r²SCAN, HSE06 and DD-RSH-CAM agree that this defect can turn positive (a donor level), and that it is stable at a charge of +4, +3, +2, +1 and 0. A level counts here however deep it is, and needn't dope the crystal. Further charges may be stable in each. Of the levels that can be compared, (+4/+3) differs most: r²SCAN, HSE06 and DD-RSH-CAM put it 34%, 20% and 15% of the way up their gaps, and differ by 19% of the gap. These results aren't independent: the hybrids start from r²SCAN's structures and spins, or from each other's, and try no other charge, and r²SCAN takes HSE06's band edges. At a charge of +3 their spins differ, with a net moment of 1 μB in r²SCAN, 1 μB in HSE06 and 3 μB in DD-RSH-CAM.", "formation_energy_from_the_elements_in_mid_gap": {"about": "The guest comes from its element at 0 K, and any atom that it replaces returns to its own, so no compound limits their chemical potentials. The Fermi level is in the middle of HSE06's gap, and each method has its own lowest charge there. The elements have r²SCAN's structures and magnetic orders in each method, but for weak moments and moves worth under 0.05 eV, and any change that r²SCAN found in a larger supercell is added in each. Unless it's noted otherwise, the r²SCAN and rev-vdW-DF2 values are VASP's, shifted by our DFT code's difference from it on single points in r²SCAN. The HSE06 value comes from the same code and supercells as its levels, with no dispersion forces. The rev-vdW-DF2 value comes from single points in VASP on r²SCAN's structures and spins, at each charge within 0.5 eV of the lowest in r²SCAN. HSE06's and rev-vdW-DF2's formation energies haven't been checked against measurements. HSE06's value rests on elemental Ni, and a hybrid is poorly suited to a magnetic metal.", "r²SCAN": {"program": "VASP, shifted towards our DFT code", "charge": 2, "energy_eV": -1.77}, "HSE06": {"program": "our DFT code", "charge": 2, "energy_eV": -2.48, "by_charge_with_fermi_level_at_valence_band_top_eV": {"+4": -8.42, "+3": -7.61, "+2": -6.56, "+1": -2.69, "0": 1.35}}, "rev-vdW-DF2": {"program": "VASP, shifted towards our DFT code", "charge": 2, "energy_eV": -0.78}, "agreement": {"on_the_sign": "they agree", "spread_eV": 1.7, "spread_as_percent_of_the_mean_size": 101}}, "explaining_quantities": {"about": "These are for the first supercell, and the charges that came out stable, except those whose energy is only an estimate. Each functional relaxes from the last one's structure, and stops once it's predicted to gain under 8 meV more (16 in r²SCAN, after its first step), so distances may be a few hundredths of an Å off its own minimum, or still the last one's. One k-point can split bonds that should be equal, by as much as 6% for a soft centre in a narrow gap, and so a splitting of that size doesn't show a real distortion. A guest's move off its site may be false too. Orbitals are Kohn–Sham ones at the supercell's one k-point, which misses the band edges, and count from that functional's own valence-band top with no correction for the cell's charge, so they aren't transition levels. The nearest atoms needn't all be bonded.", "host_band_edges_on_r²SCAN's_structure_with_the_mean_potentials_aligned": {"r²SCAN": {"valence_band_top_eV": 0.0, "conduction_band_bottom_eV": 3.01}, "HSE06": {"valence_band_top_eV": -0.7, "conduction_band_bottom_eV": 3.36}}, "host_static_permittivity_in_r²SCAN_principal_values": [17.1, 30.3, 58.0], "r²SCAN": {"moments_and_shares": "within VASP's atomic spheres", "by_charge": {"+4": {"nearest_atoms_Å": {"O": [1.83, 1.84, 1.87, 1.87, 1.88, 1.91]}, "largest_move_of_a_host_atom_Å": 0.31, "the_cell's_moment_μB": 0, "highest_filled_orbital": {"eV": -0.09, "percent_on_the_guest": 2}, "lowest_empty_orbital": {"eV": 1.61, "percent_on_the_guest": 51}}, "+3": {"nearest_atoms_Å": {"O": [1.85, 1.86, 1.87, 1.91, 2.04, 2.13]}, "largest_move_of_a_host_atom_Å": 0.29, "the_cell's_moment_μB": 1, "moment_on_the_guest_μB": 0.82, "highest_filled_orbital": {"eV": 0.51, "percent_on_the_guest": 42}, "lowest_empty_orbital": {"eV": 1.55, "percent_on_the_guest": 50}}, "+2": {"nearest_atoms_Å": {"O": [1.95, 1.96, 2.0, 2.01, 2.08, 2.11]}, "largest_move_of_a_host_atom_Å": 0.17, "the_cell's_moment_μB": 2, "moment_on_the_guest_μB": 1.58, "highest_filled_orbital": {"eV": 0.7, "percent_on_the_guest": 47}, "lowest_empty_orbital": {"eV": 3.09, "percent_on_the_guest": 5}}, "+1": {"nearest_atoms_Å": {"O": [1.89, 1.99, 2.04, 2.04, 2.1]}, "largest_move_of_a_host_atom_Å": 0.13, "the_cell's_moment_μB": 1, "moment_on_the_guest_μB": 1.15, "highest_filled_orbital": {"eV": 2.57, "percent_on_the_guest": 55}, "lowest_empty_orbital": {"eV": 3.08, "percent_on_the_guest": 2}}, "0": {"nearest_atoms_Å": {"O": [1.8, 1.81, 2.07], "Nb": [2.55]}, "largest_move_of_a_host_atom_Å": 0.34, "the_cell's_moment_μB": 0, "highest_filled_orbital": {"eV": 2.0, "percent_on_the_guest": 78}, "lowest_empty_orbital": {"eV": 3.12, "percent_on_the_guest": 2}}}}, "HSE06": {"moments_and_shares": "Hirshfeld's and Voronoi's, in our DFT code", "by_charge": {"+4": {"nearest_atoms_Å": {"O": [1.8, 1.84, 1.88, 1.88, 1.88, 1.9]}, "largest_move_of_a_host_atom_Å": 0.33, "the_cell's_moment_μB": 0, "highest_filled_orbital": {"eV": -0.14, "percent_on_the_guest": 0}, "lowest_empty_orbital": {"eV": 2.86, "percent_on_the_guest": 47}}, "+3": {"nearest_atoms_Å": {"O": [1.83, 1.87, 1.88, 1.9, 2.08, 2.12]}, "largest_move_of_a_host_atom_Å": 0.29, "the_cell's_moment_μB": 1, "moment_on_the_guest_μB": 0.88, "highest_filled_orbital": {"eV": 0.02, "percent_on_the_guest": 18}, "lowest_empty_orbital": {"eV": 2.81, "percent_on_the_guest": 46}}, "+2": {"nearest_atoms_Å": {"O": [1.99, 2.0, 2.01, 2.05, 2.07, 2.13]}, "largest_move_of_a_host_atom_Å": 0.17, "the_cell's_moment_μB": 2, "moment_on_the_guest_μB": 1.68, "highest_filled_orbital": {"eV": 0.15, "percent_on_the_guest": 25}, "lowest_empty_orbital": {"eV": 4.27, "percent_on_the_guest": 0}}, "+1": {"nearest_atoms_Å": {"O": [1.95, 1.99, 2.02, 2.02, 2.1, 2.25]}, "largest_move_of_a_host_atom_Å": 0.18, "the_cell's_moment_μB": 1, "moment_on_the_guest_μB": 1.66, "highest_filled_orbital": {"eV": 3.34, "percent_on_the_guest": 2}, "lowest_empty_orbital": {"eV": 4.25, "percent_on_the_guest": 0}}, "0": {"nearest_atoms_Å": {"O": [1.97, 2.0, 2.0, 2.01, 2.09, 2.2]}, "largest_move_of_a_host_atom_Å": 0.16, "the_cell's_moment_μB": 0, "moment_on_the_guest_μB": 1.64, "highest_filled_orbital": {"eV": 3.45, "percent_on_the_guest": 2}, "lowest_empty_orbital": {"eV": 4.25, "percent_on_the_guest": 2}}}}, "DD-RSH-CAM": {"moments_and_shares": "Hirshfeld's and Voronoi's, in our DFT code", "by_charge": {"+4": {"nearest_atoms_Å": {"O": [1.98, 1.98, 2.01, 2.02, 2.09, 2.1]}, "largest_move_of_a_host_atom_Å": 0.37, "the_cell's_moment_μB": 0, "moment_on_the_guest_μB": 1.76, "highest_filled_orbital": {"eV": -0.11, "percent_on_the_guest": 4}, "lowest_empty_orbital": {"eV": 3.21, "percent_on_the_guest": 2}}, "+3": {"nearest_atoms_Å": {"O": [1.91, 1.92, 1.94, 1.94, 2.01, 2.09]}, "largest_move_of_a_host_atom_Å": 0.24, "the_cell's_moment_μB": 3, "moment_on_the_guest_μB": 2.39, "highest_filled_orbital": {"eV": -0.17, "percent_on_the_guest": 0}, "lowest_empty_orbital": {"eV": 4.37, "percent_on_the_guest": 70}}, "+2": {"nearest_atoms_Å": {"O": [1.99, 2.01, 2.01, 2.06, 2.08, 2.14]}, "largest_move_of_a_host_atom_Å": 0.18, "the_cell's_moment_μB": 2, "moment_on_the_guest_μB": 1.8, "highest_filled_orbital": {"eV": -0.15, "percent_on_the_guest": 2}, "lowest_empty_orbital": {"eV": 5.04, "percent_on_the_guest": 0}}, "+1": {"nearest_atoms_Å": {"O": [1.97, 2.0, 2.02, 2.03, 2.09, 2.26]}, "largest_move_of_a_host_atom_Å": 0.18, "the_cell's_moment_μB": 1, "moment_on_the_guest_μB": 1.78, "highest_filled_orbital": {"eV": 3.37, "percent_on_the_guest": 1}, "lowest_empty_orbital": {"eV": 5.02, "percent_on_the_guest": 0}}, "0": {"nearest_atoms_Å": {"O": [1.98, 2.01, 2.01, 2.01, 2.07, 2.19]}, "largest_move_of_a_host_atom_Å": 0.18, "the_cell's_moment_μB": 0, "moment_on_the_guest_μB": 1.77, "highest_filled_orbital": {"eV": 3.45, "percent_on_the_guest": 1}, "lowest_empty_orbital": {"eV": 5.05, "percent_on_the_guest": 0}}}}}, "structure": {"host": {"relaxed_in": "r²SCAN", "relaxed_by": "our DFT code", "cell": {"a": 12.795, "b": 4.893, "c": 5.577, "beta": 104.55}, "sites": [["Nb", "8f", 0.1403, 0.2423, 0.2512], ["O", "4e", 0, 0.1056, 0.25], ["O", "8f", 0.1099, 0.4453, 0.9734], ["O", "8f", 0.2055, 0.07, 0.6279]], "starting_structure": "a measured one from the Crystallography Open Database"}, "defect_in_r²SCAN": {"supercell_vectors_Å": [[6.397, -7.339, 0.03], [-7.823, -2.446, 5.362], [-4.971, -7.339, -5.421]], "the_16_nearest_atoms_from_the_guest_by_charge_Å": {"+4": [["O", 0.89, -1.42, -0.74], ["O", 0.2, -0.79, 1.66], ["O", -0.72, 1.57, 0.71], ["O", -1.67, -0.77, -0.38], ["O", -0.07, 0.64, -1.76], ["O", 1.73, 0.8, 0.09], ["Nb", 1.85, 0.03, -2.13], ["Nb", -2.02, 0.01, -2.14], ["Nb", 1.03, -2.67, 0.77], ["Nb", 1.08, 2.67, 0.76], ["O", -0.78, -3.21, 0.69], ["Nb", 0.3, 0.1, 3.38], ["O", 1.29, 1.64, 2.77], ["O", 2.77, -1.58, 1.36], ["Nb", -2.53, 2.39, 0.66], ["O", -2.87, 1.59, -1.39]], "+3": [["O", 0.23, -0.79, 1.65], ["O", 0.93, -1.42, -0.76], ["O", -0.69, 1.59, 0.69], ["O", -0.04, 0.67, -1.79], ["O", -1.79, -0.87, -0.47], ["O", 1.94, 0.87, 0.05], ["Nb", 1.87, 0.04, -2.12], ["Nb", -1.96, 0.02, -2.13], ["Nb", 1.14, 2.6, 0.71], ["Nb", 1.06, -2.64, 0.74], ["O", -0.76, -3.19, 0.67], ["Nb", 0.34, 0.1, 3.37], ["O", 1.34, 1.62, 2.74], ["O", 2.81, -1.57, 1.34], ["Nb", -2.5, 2.4, 0.64], ["O", -2.84, 1.6, -1.42]], "+2": [["O", -0.71, 1.68, 0.68], ["O", 0.29, -0.86, 1.74], ["O", 1.02, -1.49, -0.86], ["O", -1.75, -0.86, -0.49], ["O", -0.02, 0.71, -1.95], ["O", 1.93, 0.85, 0.03], ["Nb", 1.87, 0.05, -2.14], ["Nb", -1.87, 0.08, -2.15], ["Nb", 1.08, -2.58, 0.67], ["Nb", 1.12, 2.59, 0.68], ["O", -0.74, -3.18, 0.65], ["Nb", 0.35, 0.09, 3.36], ["O", 1.35, 1.63, 2.72], ["O", 2.83, -1.56, 1.31], ["Nb", -2.51, 2.43, 0.63], ["O", -2.82, 1.62, -1.44]], "+1": [["O", -0.63, 1.65, 0.68], ["O", 0.42, -0.88, 1.73], ["O", -1.71, -0.98, -0.54], ["O", 1.14, -1.48, -0.83], ["O", 0.12, 0.71, -1.97], ["O", 2.33, 0.85, -0.03], ["Nb", -1.72, 0.01, -2.14], ["Nb", 1.23, 2.41, 0.65], ["Nb", 1.98, 0.02, -2.08], ["Nb", 1.2, -2.59, 0.68], ["O", -0.6, -3.24, 0.64], ["Nb", 0.48, 0.03, 3.36], ["O", -2.7, 1.55, -1.44], ["O", 1.51, 1.55, 2.69], ["Nb", -2.43, 2.4, 0.63], ["O", -2.38, -1.52, 2.15]], "0": [["O", 0.32, 1.69, 0.55], ["O", -0.84, -1.32, -0.91], ["O", 1.19, -1.03, 1.35], ["Nb", -0.85, -0.1, -2.4], ["Nb", -1.57, 2.15, 0.24], ["O", 0.98, 0.58, -2.46], ["O", -2.64, 0.65, 0.98], ["O", 1.99, -1.7, -1.22], ["O", -1.58, -1.71, 1.84], ["O", -1.92, 1.42, -1.78], ["O", -0.48, 0.54, 3.04], ["O", 3.05, 0.66, -0.36], ["Nb", 2.16, 2.28, 0.31], ["Nb", -1.58, -2.76, 0.33], ["Nb", 1.32, -0.18, 3.01], ["Nb", 2.02, -2.72, 0.3]]}}}, "notes": {"on all the methods": ["Charges from +4 to 0 were calculated, in a supercell of 70 atoms whose images lie 9.7 Å apart. There, at one mean-value k-point, away from Γ, VASP relaxed 118 defect structures with PBEsol, and then, with r²SCAN, the best at each charge that the defect held. A relaxation stops, often at its first step in the second functional, once it is predicted to gain under 4 meV more in the first or 8 meV in the second (16 after its first step), and that gain is counted. One that runs out of steps may have up to 50 meV left. The size correction (after Kumagai and Oba) uses a static permittivity of 17 to 58 by axis. Of the structures in PBEsol, 60 began from random places, at charges of +4, +3, +2, +1 and 0. Where PBEsol left other forms near the best there, the lowest few were relaxed in r²SCAN too. Last, eight in PBEsol began from the best structure of a nearby charge. That stage found no clearly lower state that is counted.", "No charge more positive than +4 was calculated, though it may reach one, so a level may be missing, and the formation energy too high.", "Only its likeliest places and some random ones were calculated, so a lower one may have been missed.", "A guest that takes a host atom's site, and leaves that atom between the others, can count as this defect too, but the search often misses such forms. The values aren't compared with those of the two as separate defects, which may cost less.", "Only the nearest neighbours are listed, so longer bonds may be left out.", "Every value leaves out spin–orbit coupling, which in r²SCAN hardly changes the host's gap.", "The host was relaxed with its symmetry kept. On a coarser k-mesh that both codes took, VASP's gap with the supercell's PAW files differs from our DFT code's in HSE06 by −0.085 eV (−2.1%), and in DD-RSH-CAM by −0.088 eV (−1.8%). The conduction-band bottom is set by our DFT code's gap, so depths below it from VASP's cells would change by as much against VASP's own.", "DD-RSH-CAM's share of exact exchange comes from the electronic permittivity in r²SCAN, and wasn't made self-consistent. Fitted to the screening in the random-phase approximation on r²SCAN's bands, its inverse range is 1.41 Å⁻¹.", "The search can still miss a lower structure. In 91 settled defects of a random sample, twelve further random starting structures at each charge that they held lowered the least energy at some Fermi level by over 0.1 eV in 11, in r²SCAN's first supercell. The median of those falls was 0.4 eV (17% of the gap), and the largest 1.9 eV. Counting unstable charges too, 27 of 424 states fell by over 0.1 eV. This record's values include no such further random structures.", "To scale any error here, 0.1 eV is 2.5% of this crystal's gap in HSE06. The tests and other runs of ours that the methods' notes cite mostly used earlier builds of the programs."], "on r²SCAN": ["Aligned by the mean electrostatic potential, HSE06's valence-band top lies 0.70 eV below r²SCAN's, and its conduction-band bottom 0.35 eV above r²SCAN's, whose gap is 3.01 eV with the supercell's settings. Unless it is said below, a deep level stays put while those edges move, so its depth changes by that edge's shift.", "With r²SCAN, VASP also relaxed the states that are stable or nearly so in a larger supercell, of 168 atoms whose images lie 12.8 Å apart, and corrected them likewise. That changed their energies by +0.29 eV at +4, +0.12 eV at +3, +0.05 eV at +2, −0.03 eV at +1 and 0.00 eV at 0. The results include those changes, while the structures and the relaxation that follows a capture are the first cell's. Any other charge takes the change of the nearest one that was repeated. Counting from the valence-band top, the first cell alone gave (+4/+3) at 1.54 eV; (+3/+2) at 1.58 eV; (+2/+1) at 3.66 eV; (+1/0) at 3.75 eV. A still larger cell might move (+4/+3) by up to as much again, either way.", "At a charge of +2, with two unpaired electrons and 80% of the atoms' spin on one Ni, it has 6 O at 1.95 to 2.11 Å. At a charge of +1, with one unpaired electron and 66% of the atoms' spin on one Ni, it has 5 O at 1.89 to 2.10 Å. At a charge of +3, with one unpaired electron and 74% of the atoms' spin on one Ni, it has 6 O at 1.85 to 2.13 Å. At a charge of +4, it has 6 O at 1.83 to 1.91 Å. At a charge of 0, it has 3 O at 1.80 to 2.07 Å.", "At a charge of +3 the defect can capture an electron from the conduction-band bottom, which frees 2.54 eV. The atoms then move, by 1.9 amu^½ Å in mass-weighted distance, and give 0.94 eV to phonons, so the emission peaks at 1.60 eV. Of that relaxation, 0.21 eV is the correction for the cell's size, mostly for the ions' polarisation beyond it. The motion and its forces are only those within the cell. By the forces that set off that motion, the phonons' mean energy is 72 meV, and so the Huang–Rhys factor is 13. That makes the band 0.61 eV wide at half its height in the cold, and 0.65 eV at 300 K. The two states' parabolas cross 0.69 eV up, which is the classical barrier to capture without light. Any error in HSE06's gap passes into these energies. Stiff modes rule the phonons' mean energy, so the Huang–Rhys factor is a lower bound. This isn't the light of a transition within Ni's own d or f shells, which wasn't calculated. In our tests of an earlier version of this method in GaN, emission peaks were 0.15 to 0.9 eV too low, or 4 to 26% of its gap.", "Where Ni has a partly filled d or f shell, its levels are less sure, since r²SCAN misplaces such a shell. No run was made at a negative charge, since the search stops where PBEsol shows no level of the defect's own for more electrons, so such a state isn't ruled out.", "With the Fermi level less than 2.92 eV above the valence-band top its energy is below zero, so it would form until it had pushed the Fermi level back.", "The charges +3 and +1 are stable by 0.10 eV at most, which is within this method's error, so they may not all be stable. In such a compound of Nb, HSE06's gap may be too wide as well as too narrow, and the levels' depths err with it. The edges' error also passes into the formation energies of charged states, and of those with a shallow or localised carrier.", "The chemical potentials rest on energies at 0 K in r²SCAN, by our DFT code, of the elements, the host and any competing phases, each relaxed within its symmetry and searched for lower magnetic states in small cells. Those phases were picked from lists of known and predicted crystals by earlier calculations and learned potentials' estimates, so one may have been missed. Unmeasured cells that seem to be only the host with a little of the guest weren't counted."], "on HSE06": ["Our DFT code then relaxed the perfect cell and nine of the defect's structures in HSE06, on the same lattice. The perfect cell's atoms moved by up to 0.11 Å, which gained 1.05 eV, and the defect's structures were given the same moves beforehand. The valence-band top and the gap of 4.08 eV are HSE06's by our DFT code for the crystal's own cell, whose atoms were relaxed likewise, but on a k-mesh and with its symmetry kept. That widened the gap by 0.02 eV.", "At each structure's end our DFT code searched for a lower electronic state, with the net spin free. The atoms were held in that search, so it can miss a state that is lower only once they have moved. For the states that count it found none more than 0.03 eV lower.", "At a charge of +4 the defect was also relaxed from the structure and spin that it has in DD-RSH-CAM, which gave no clearly lower state that it holds tightly. At a charge of +3 the defect was also relaxed from the structure and spin that it has in DD-RSH-CAM, which gave no clearly lower state that it holds tightly. At a charge of +1 the defect was also relaxed from the structure and spin that it has in DD-RSH-CAM, which gave the state that counts, whose gain on relaxing is from there. At a charge of 0 the defect was also relaxed from the structure and spin that it has in DD-RSH-CAM, which gave the state that counts, whose gain on relaxing is from there.", "With r²SCAN, VASP also relaxed the states that are stable or nearly so in a larger supercell, of 168 atoms whose images lie 12.8 Å apart, and corrected them likewise. That changed their energies by +0.29 eV at +4, +0.12 eV at +3, +0.05 eV at +2, −0.03 eV at +1 and 0.00 eV at 0. HSE06 wasn't run in that cell, and its energies at those charges are given the same changes. A still larger cell might move a level by up to as much again, either way. Any other charge takes the change of the nearest one that was repeated.", "As the Fermi level rises through the gap, the defect's charge goes from +4 to +3, then +2, then +1, then 0. (+4/+3) lies 0.82 eV above the valence-band top and 3.27 eV below the conduction-band bottom. (+3/+2) lies 1.05 eV above the valence-band top and 3.04 eV below the conduction-band bottom. (+2/+1) lies 3.87 eV above the valence-band top and 0.21 eV below the conduction-band bottom. (+1/0) lies 4.05 eV above the valence-band top and 0.03 eV below the conduction-band bottom. No negative state was found to be stable in the gap.", "Counting from the valence-band top, the study from r²SCAN's energies, in HSE06's gap of 4.06 eV on r²SCAN's structure, has (+4/+3) at 1.37 eV; (+3/+2) at 1.52 eV; (+2/+1) at 3.58 eV; (+1/0) at 3.77 eV.", "At a charge of +2, with two unpaired electrons and 84% of the atoms' spin on one Ni, it has 6 O at 1.99 to 2.13 Å. At a charge of +3, with one unpaired electron and 77% of the atoms' spin on one Ni, it has 6 O at 1.83 to 2.12 Å. At a charge of +1, with one unpaired electron and 59% of the atoms' spin on one Ni, it has 6 O at 1.95 to 2.25 Å. At a charge of +4, it has 6 O at 1.80 to 1.90 Å. At a charge of 0, it has 6 O at 1.97 to 2.20 Å.", "The defect's own relaxation in HSE06 gained 0.16 eV at +4, 0.10 eV at +3, 0.04 eV at +2, 0.02 eV at +1 and 0.04 eV at 0.", "At a charge of +3 the defect can capture an electron from the conduction-band bottom, which frees 3.04 eV. The atoms then move, by 2.0 amu^½ Å in mass-weighted distance, and give 1.21 eV to phonons, so the emission peaks at 1.82 eV. Of that relaxation, 0.22 eV is the correction for the cell's size, mostly for the ions' polarisation beyond it. The motion and its forces are only those within the cell. By the forces that set off that motion, the phonons' mean energy is 77 meV, and so the Huang–Rhys factor is 16. That makes the band 0.72 eV wide at half its height in the cold, and 0.76 eV at 300 K. The two states' parabolas cross 0.68 eV up, which is the classical barrier to capture without light. Any error in HSE06's gap passes into these energies. Stiff modes rule the phonons' mean energy, so the Huang–Rhys factor is a lower bound. This isn't the light of a transition within Ni's own d or f shells, which wasn't calculated. This hybrid's light, as it's calculated here, wasn't checked against measurement.", "Where Ni has a partly filled d or f shell, its levels are less sure, since its starting structures and spins come from semilocal functionals, and a hybrid too can misplace such a shell. No run was made at a negative charge, since the search stops where PBEsol shows no level of the defect's own for more electrons, so such a state isn't ruled out.", "The charges +3 and +1 are stable by 0.12 eV at most, which is within this method's error, so they may not all be stable. In such a compound of Nb, HSE06's gap may be too wide as well as too narrow, and the levels' depths err with it."], "on DD-RSH-CAM": ["Our DFT code then relaxed the perfect cell and nine of the defect's structures in DD-RSH-CAM, on the same lattice. The perfect cell's atoms moved by up to 0.15 Å, which gained 1.89 eV, and the defect's structures were given the same moves beforehand. The valence-band top and the gap of 4.82 eV are DD-RSH-CAM's by our DFT code for the crystal's own cell, whose atoms were relaxed likewise, but on a k-mesh and with its symmetry kept. That hardly changed the gap. DD-RSH-CAM's share of exact exchange falls from 100% at short range to 18% at long range, which is the inverse of the crystal's electronic permittivity, and is half way between at 0.3 Å. Where a band edge is made of d levels whose shell isn't full, DD-RSH-CAM's gap can be far too wide: by 1 to 3 eV in the monoxides from MnO to NiO (Liu et al., 2020, J. Phys.: Condens. Matter 32, 015502). In our tests it is 0.7 eV too wide in TiO₂, whose shell is empty, and in LiCoO₂, whose cobalt has no moment, it is 6.5 eV where HSE06 gives 4.2.", "At each structure's end our DFT code searched for a lower electronic state, with the net spin free. The atoms were held in that search, so it can miss a state that is lower only once they have moved. At a charge of +4 the state that counts is that search's, with opposed moments and no net spin, and lies 0.76 eV below the state with no net spin from which the search began, which is part of its gain on relaxing. At a charge of +3 the state that counts is that search's, with three unpaired electrons, and lies 0.34 eV below the state with one unpaired electron from which the search began, which is part of its gain on relaxing. At a charge of 0 the state that counts is that search's, with opposed moments and no net spin, and lies 2.49 eV below the state with no net spin from which the search began, which is part of its gain on relaxing.", "At a charge of +4 the defect was also relaxed from the structure and spin that it has in HSE06, which gave no clearly lower state that it holds tightly. At a charge of +3 the defect was also relaxed from the structure and spin that it has in HSE06, which gave no clearly lower state that it holds tightly. At a charge of +1 the defect was also relaxed from the structure and spin that it has in HSE06, which gave no clearly lower state that it holds tightly. At a charge of 0 the defect was also relaxed from the structure and spin that it has in HSE06, which gave no clearly lower state that it holds tightly.", "With r²SCAN, VASP also relaxed the states that are stable or nearly so in a larger supercell, of 168 atoms whose images lie 12.8 Å apart, and corrected them likewise. That changed their energies by +0.29 eV at +4, +0.12 eV at +3, +0.05 eV at +2, −0.03 eV at +1 and 0.00 eV at 0. DD-RSH-CAM wasn't run in that cell, and its energies at those charges are given the same changes. A still larger cell might move a level by up to as much again, either way. Any other charge takes the change of the nearest one that was repeated.", "As the Fermi level rises through the gap, the defect's charge goes from +4 to +3, then +2, then +1, then 0. (+4/+3) lies 0.70 eV above the valence-band top and 4.11 eV below the conduction-band bottom. (+3/+2) lies 1.05 eV above the valence-band top and 3.77 eV below the conduction-band bottom. (+2/+1) lies 4.33 eV above the valence-band top and 0.48 eV below the conduction-band bottom. (+1/0) lies 4.51 eV above the valence-band top and 0.30 eV below the conduction-band bottom. No negative state was found to be stable in the gap.", "Counting from the valence-band top, the study from r²SCAN's energies, in HSE06's gap of 4.1 eV, has (+4/+3) at 1.37 eV; (+3/+2) at 1.52 eV; (+2/+1) at 3.58 eV; (+1/0) at 3.77 eV. That puts (+4/+3) 2.69 eV, (+3/+2) 2.54 eV, (+2/+1) 0.48 eV and (+1/0) 0.29 eV below HSE06's conduction-band bottom.", "At a charge of +2, with two unpaired electrons and 90% of the atoms' spin on one Ni, it has 6 O at 1.99 to 2.14 Å. At a charge of +3, with three unpaired electrons and 79% of the atoms' spin on one Ni, it has 6 O at 1.91 to 2.09 Å. At a charge of +1, with one unpaired electron and 62% of the atoms' spin on one Ni, it has 6 O at 1.97 to 2.26 Å. At a charge of +4, it has 6 O at 1.98 to 2.10 Å. At a charge of 0, it has 6 O at 1.98 to 2.19 Å.", "The defect's own relaxation in DD-RSH-CAM gained 1.14 eV at +4, 0.51 eV at +3, 0.09 eV at +2, 0.65 eV at +1 and 2.77 eV at 0.", "At a charge of +3 the defect can capture an electron from the conduction-band bottom, which frees 3.77 eV. The atoms then move, by 1.6 amu^½ Å in mass-weighted distance, and give 0.94 eV to phonons, so the emission peaks at 2.83 eV. Of that relaxation, 0.28 eV is the correction for the cell's size, mostly for the ions' polarisation beyond it. The motion and its forces are only those within the cell. By the forces that set off that motion, the phonons' mean energy is 80 meV, and so the Huang–Rhys factor is 12. That makes the band 0.65 eV wide at half its height in the cold, and 0.68 eV at 300 K. The two states' parabolas cross 2.1 eV up, which is the classical barrier to capture without light. Any error in DD-RSH-CAM's gap passes into these energies. Stiff modes rule the phonons' mean energy, so the Huang–Rhys factor is a lower bound. This isn't the light of a transition within Ni's own d or f shells, which wasn't calculated. This hybrid's light, as it's calculated here, wasn't checked against measurement.", "Where Ni has a partly filled d or f shell, its levels are less sure, since its starting structures and spins come from semilocal functionals, and a hybrid too can misplace such a shell. No run was made at a negative charge, since the search stops where PBEsol shows no level of the defect's own for more electrons, so such a state isn't ruled out.", "The charge +1 is stable by only 0.09 eV, which is within this method's error, so it may not be stable at all.", "The search can miss holes that are trapped on separate anions, and the hybrid was given a further start for them only where its notes say so, on one choice of atoms. So a state with several holes may lie lower than any here, by some tenths of an eV or more, which would move or add levels on the valence band's side."]}, "run_times": ["HSE06 single point, with a search for lower states, in our DFT code, 2 runs (70 to 71 atoms): 309 to 511 s each on 8 vCPUs (AMD EPYC, Intel Xeon).", "HSE06 relaxation, with a search for lower states, in our DFT code, 11 runs (70 to 71 atoms): 240 to 3,736 s each on 8 vCPUs (AMD EPYC, Intel Xeon).", "HSE06 band edges of the host in our DFT code (14 atoms): 23 s on 16 vCPUs (AMD EPYC).", "HSE06 relaxation of the host's own cell in our DFT code (14 atoms): 71 s on 8 vCPUs (AMD EPYC).", "HSE06 band edges of the host in our DFT code (14 atoms): 105 s on 8 vCPUs (Intel Xeon).", "DD-RSH-CAM single point, with a search for lower states, in our DFT code, 2 runs (70 to 71 atoms): 468 to 1,230 s each on 8 vCPUs (AMD EPYC, Intel Xeon).", "DD-RSH-CAM relaxation, with a search for lower states, in our DFT code, 11 runs (70 to 71 atoms): 824 to 20,411 s each on 8 vCPUs (AMD EPYC, Intel Xeon).", "DD-RSH-CAM band edges of the host in our DFT code (14 atoms): 26 s on 16 vCPUs (AMD EPYC).", "DD-RSH-CAM relaxation of the host's own cell in our DFT code (14 atoms): 243 s on 8 vCPUs (Intel Xeon).", "DD-RSH-CAM band edges of the host in our DFT code (14 atoms): 176 s on 8 vCPUs (Intel Xeon).", "HSE06 single point of a reference in our DFT code (1 atoms): 104 s on 8 vCPUs (AMD EPYC).", "r²SCAN single point, with a search for lower states, in our DFT code, 6 runs (70 to 71 atoms): 55 to 314 s each on 8 vCPUs (AMD EPYC, Intel Xeon).", "r²SCAN single point of a reference in our DFT code (1 atoms): 5 s on 8 vCPUs (AMD EPYC).", "G₀W₀ of the host in our DFT code (14 atoms): 17 s on 16 vCPUs (AMD EPYC).", "G₀W₀ of a doped supercell in our DFT code, 2 runs (71 atoms): 105 to 192 s each on 16 vCPUs (Intel Xeon)."]}